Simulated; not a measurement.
{"formula": "LaRhC2", "space_group": "P4_1", "property": "plasma frequency and Fermi velocity", "method": {"name": "r²SCAN", "program": "The DFT code and BoltzTraP2 26.3.1", "known_error": "In our tests on 28 metals, its plasma frequencies missed the measured ones by 13% in the median and were mostly too high, most of all in the magnets Fe and FeSn, at 1.7 and 2.6 times the measured."}, "notes": ["BoltzTraP2 interpolated the bands from 365 irreducible k-points. The sums over the Fermi surface are at 300 K, without spin–orbit coupling. The plasma frequency is Drude's, unscreened. All electrons are taken to have one mean free path λ, which isn't calculated. Correlations that make electrons heavier are left out."], "caution": "Some of these results are doubtful; see the notes after them.", "structure": {"cell": {"a": 3.982, "c": 15.319}, "sites": [["La", "4a", 0.1509, 0.1501, 0], ["Rh", "4a", 0.3399, 0.3513, 0.5938], ["C", "4a", 0.1562, 0.6553, 0.1373], ["C", "4a", 0.3318, 0.3522, 0.4589]], "relaxed_in": "r²SCAN", "starting_structure": "a calculated one from the Materials Project"}, "values": {"plasma_frequency_eV": 0.41, "rms_fermi_velocity_1e5_m_per_s": 1.41, "resistivity_times_mean_free_path_1e-16_ohm_m2": 455, "lowest_plasma_frequency_eV": 0.27, "highest_plasma_frequency_eV": 0.46, "resistivity_times_mean_free_path_along_best_axis_1e-16_ohm_m2": 372, "resistivity_times_mean_free_path_along_worst_axis_1e-16_ohm_m2": 824}, "ground_state": {"method": "r²SCAN", "program": "dft", "energy_above_hull_meV_per_atom": 0, "magnetic_order": "none"}, "notes_on_the_results": {"notes": ["The plasma frequency is 0.46 eV in the ab plane and 0.27 along c, with a root mean square of 0.41.", "The resistivity times λ is 372 × 10⁻¹⁶ Ω m² in the ab plane and 824 along c, with a harmonic mean of 455.", "In this method it has few carriers, whose number rests on a slight overlap of the bands, so these figures are only rough.", "The remaining notes are on the crystal's structure and ground state.", "The ground state's bands, in r²SCAN, touch or overlap only slightly, and that functional can close a real gap."]}, "run_times": {"this_property": ["r²SCAN single point with band energies, 5 runs (16 atoms, 196 k-points): from 20 s (bands at 58 k-points) to 85 s (bands at 320 k-points) on 16 vCPUs (Intel Xeon), summing to 4.3 min.", "BoltzTraP2, band interpolation and Boltzmann transport, 3 runs (16 atoms): from 3 s (6 bands, 58 irreducible k-points) to 3 s (5 bands, 365 irreducible k-points) on 4 vCPUs (AMD EPYC), summing to 9 s.", "Together these used 70 vCPU-minutes."]}}